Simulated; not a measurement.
{"formula": "SrAu2(SO4)4", "space_group": "C2/m", "property": "Mössbauer parameters", "of": {"nucleus": "197Au"}, "method": {"name": "r²SCAN", "program": "dft", "known_error": "Those of linear gold(I) were 11 to 38% too small, and those of square-planar gold(III) up to 1.9 mm/s off, most of all where the measured one is near zero."}, "notes": ["Spin–orbit coupling is left out, which can move the gradients at and beside Au. In our tests it moved some heavy elements' by next to nothing, and Bi's in Bi₂Se₃ by over half.", "The remaining notes are on the crystal's structure and ground state.", "In our tests on compounds of Rh, Ir, Pd, Pt or Au with oxygen or a halogen, the gap in r²SCAN was typically 30 to 50% narrower than HSE06's, which may itself be too wide."], "values": {"sites": {"Au1": {"isomer_shift_mm_per_s": null, "quadrupole_splitting_mm_per_s": 1.0, "Vzz_1e21_V_per_m2": 9.38, "asymmetry": 0.18, "Vzz_axis": "at 90° to its shortest bond (to O)"}, "Au2": {"isomer_shift_mm_per_s": null, "quadrupole_splitting_mm_per_s": 0.92, "Vzz_1e21_V_per_m2": 8.6, "asymmetry": 0.17, "Vzz_axis": "at 88° to its shortest bond (to O)"}}}, "structure": {"cell": {"a": 9.389, "b": 9.043, "c": 8.903, "beta": 111.69}, "sites": [["Sr", "2a", 0, 0, 0], ["Au", "2c", 0, 0, 0.5], ["Au", "2d", 0, 0.5, 0.5], ["S", "8j", 0.1609, 0.2493, 0.7351], ["O", "8j", 0.0186, 0.348, 0.6692], ["O", "8j", 0.1375, 0.1608, 0.8582], ["O", "8j", 0.1642, 0.152, 0.595], ["O", "8j", 0.2009, 0.1639, 0.2181]], "relaxed_in": "r²SCAN", "starting_structure": "a guess, made by putting other elements into another crystal's structure, and relaxing or resizing it with learned potentials"}, "ground_state": {"method": "r²SCAN", "program": "dft", "energy_above_hull_meV_per_atom": 0, "magnetic_order": "none"}, "notes_on_the_results": {"notes": ["The parameters are for atoms at rest. Velocities are for the γ ray of 77.3 keV. The splitting has the sign of eQVzz, for the ground level's tabulated quadrupole moment Q of +547 mb (Stone, IAEA, INDC(NDS)-0833, 2021). A site's number counts its element's sites in the structure's order.", "At Au1 the isomer shift comes out as +0.03 mm/s.", "At Au2 the isomer shift comes out as 0.00 mm/s.", "By Löwdin's projections in the DFT code, Au1's d orbitals hold 9.00 electrons, and dxy + dx²−y² − (dxz + dyz)/2 − dz² is −0.73, with z along the axis of Vzz; Au2's d orbitals hold 8.99 electrons, and dxy + dx²−y² − (dxz + dyz)/2 − dz² is −0.73, with z along the axis of Vzz. These counts move charge from anions to cations, so they compare only between sites with like neighbours, and to about 0.03 electron. A positive imbalance makes Vzz more positive, but uneven p orbitals, which aren't counted, often outweigh it.", "The isomer shift is against a source in Pt, from the density at the nucleus by a straight line that is fitted to the measured shifts of 12 sites. It misses those by nearly a fifth of their range, so the shift isn't given as a value."]}, "run_times": {"this_property": ["r²SCAN single point with electric field gradients (23 atoms, 147 k-points): 87 s on 4 vCPUs (Intel Xeon).", "r²SCAN single point (23 atoms, 147 k-points): 14 s on 16 vCPUs (AMD EPYC).", "Together these used 9.5 vCPU-minutes."]}}